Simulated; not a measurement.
{"material": "amorphous Al₀.₈La₀.₂O₁.₀₉N₀.₂₇ on GaN", "family": "amorphous insulators on GaN and silicon carbide", "design": {"channel": "GaN", "host": "Al", "guest": "La", "share": 0.2, "nitrogen": 0.2}, "what": "one periodic stack of amorphous Al₀.₈La₀.₂O₁.₀₉N₀.₂₇ and GaN(0001), with two interfaces", "formula": "Al44Ga120La11H18N137O66", "method": "Quenched from the melt with the learned potential PET-MAD, and partly relaxed in r²SCAN with the channel's inner planes held. The barriers use this stack's line-up, HSE06 edges for the channel, and dielectric-dependent PBE0 edges for the vibrating glass. The channel is two mirrored halves, whose backs are capped with hydrogen and face each other across a gap.", "check_against_measurements": {"summary": "Barriers for holes were compared with 18 photoemission values from three groups, mostly of simple oxides on GaN. A change of insulator within one group's values was 0.63 eV off, against 1.03 eV for predicting no change, but among the metal oxides alone it was hardly better than predicting no change. Barriers for electrons failed the same check (1.6 eV off, no better than no change), and oxynitrides, the interface's own dipole and the other properties are unchecked.", "properties": {"barrier for holes": {"bar": "missed, with an error in a change of 0.63 eV, where 0.5 was allowed and predicting no change gives 1.03", "least_change_taken_as_resolved": "0.65 eV"}}, "failed": {"barrier for electrons": "an error in a change of 1.63 eV, against a bar of 0.50 and 1.60 for predicting no change"}}, "known_limit": "Against 12 measured cases on GaN and SiC, ten of this method's conduction edges were within about 0.8 eV, as often high as low. MgO's was about 3 eV too low, and that of an oxide of Al and Ti 1.5 eV too high. So a change in the barrier for electrons between insulators was no better than predicting none.", "caveats": ["By our own rule, a cell is partly crystallised if its cations' strongest Bragg peak is over half a perfect crystal's. Glassy ones have 0.15 to 0.4 of it, and some lie between.", "The hybrid's gaps of these glasses can miss those of real films by about 2 eV either way. Silica's is 9.9 eV against a measured 8.9 (Afanas'ev and Stesmans, 2000), and MgO's barriers on GaN are 2.3 eV for holes and 0.1 for electrons, against a measured 1.2 and 2.8 (Supardan and colleagues, 2019)."], "against_photoemission": "This very pair wasn't compared. In the check's Al₂O₃ on GaN, the insulator's conduction edge over the channel's valence edge is 0.13 eV above the median of 3 series of measurements (whose values span 0.8 eV), and the barrier for holes is within 0.1 eV of the median of 2 series of measurements (whose values span 0.8 eV). Nitrogen moves the valence edge, and this design may miss by another amount.", "quench_ps": 13.8, "partly_crystallised": false, "strongest_bragg_peak_of_the_cations": 0.158, "barriers_ev": {"electrons": 2.16, "holes": -0.013}, "r2scan_gap_at_one_k_point_ev": 1.194, "largest_force_left_ev_angstrom": 0.14, "structure_from_learned_potential": {"lattice_angstrom": [[9.567, 5.524, 0.0], [-9.567, 5.524, 0.0], [0.0, 0.0, 47.568]], "sites_fractional": [["Ga", 0.0057, 0.506, 0.5905], ["Ga", 0.1678, 0.8365, 0.5849], ["Ga", 0.0035, 0.0013, 0.59], ["Ga", 0.1704, 0.3397, 0.5901], ["Ga", 0.3369, 0.6718, 0.5859], ["Ga", 0.334, 0.1657, 0.5876], ["Ga", 0.4978, 0.4977, 0.5906], ["Ga", 0.666, 0.827, 0.5894], ["Ga", 0.5054, 0.999, 0.5907], ["Ga", 0.6687, 0.3329, 0.5891], ["Ga", 0.8326, 0.664, 0.5897], ["Ga", 0.8322, 0.164, 0.592], ["N", 0.1671, 0.6677, 0.5745], ["N", 0.3406, 0.0021, 0.5756], ["N", 0.1684, 0.1705, 0.5764], ["N", 0.3357, 0.503, 0.5758], ["N", 0.5066, 0.8367, 0.5751], ["N", 0.5007, 0.3329, 0.576], ["N", 0.6654, 0.6618, 0.5758], ["N", 0.8342, 0.9981, 0.5779], ["N", 0.6693, 0.1662, 0.5769], ["N", 0.8368, 0.4992, 0.5767], ["N", 0.9973, 0.833, 0.5758], ["N", 0.9989, 0.3338, 0.5782], ["Ga", 0.1659, 0.6656, 0.534], ["Ga", 0.3358, 0.0011, 0.5345], ["Ga", 0.1666, 0.1673, 0.5351], ["Ga", 0.3341, 0.4997, 0.5348], ["Ga", 0.5016, 0.8347, 0.5345], ["Ga", 0.5005, 0.3339, 0.535], ["Ga", 0.6662, 0.6659, 0.5351], ["Ga", 0.8333, 0.9999, 0.5359], ["Ga", 0.6672, 0.1664, 0.5356], ["Ga", 0.834, 0.5, 0.5354], ["Ga", 0.9983, 0.8331, 0.5347], ["Ga", 0.9994, 0.3332, 0.5361], ["N", 0.0, 0.5, 0.5218], ["N", 0.1667, 0.8333, 0.5218], ["N", 0.0, 0.0, 0.5218], ["N", 0.1667, 0.3333, 0.5218], ["N", 0.3333, 0.6667, 0.5218], ["N", 0.3333, 0.1667, 0.5218], ["N", 0.5, 0.5, 0.5218], ["N", 0.6667, 0.8333, 0.5218], ["N", 0.5, 0.0, 0.5218], ["N", 0.6667, 0.3333, 0.5218], ["N", 0.8333, 0.6667, 0.5218], ["N", 0.8333, 0.1667, 0.5218], ["Ga", 0.0, 0.5, 0.4806], ["Ga", 0.1667, 0.8333, 0.4806], ["Ga", 0.0, 0.0, 0.4806], ["Ga", 0.1667, 0.3333, 0.4806], ["Ga", 0.3333, 0.6667, 0.4806], ["Ga", 0.3333, 0.1667, 0.4806], ["Ga", 0.5, 0.5, 0.4806], ["Ga", 0.6667, 0.8333, 0.4806], ["Ga", 0.5, 0.0, 0.4806], ["Ga", 0.6667, 0.3333, 0.4806], ["Ga", 0.8333, 0.6667, 0.4806], ["Ga", 0.8333, 0.1667, 0.4806], ["N", 0.1667, 0.6667, 0.4672], ["N", 0.3333, 1.0, 0.4672], ["N", 0.1667, 0.1667, 0.4672], ["N", 0.3333, 0.5, 0.4672], ["N", 0.5, 0.8333, 0.4672], ["N", 0.5, 0.3333, 0.4672], ["N", 0.6667, 0.6667, 0.4672], ["N", 0.8333, 1.0, 0.4672], ["N", 0.6667, 0.1667, 0.4672], ["N", 0.8333, 0.5, 0.4672], ["N", 0.0, 0.8333, 0.4672], ["N", 1.0, 0.3333, 0.4672], ["Ga", 0.1667, 0.6667, 0.426], ["Ga", 0.3333, 1.0, 0.426], ["Ga", 0.1667, 0.1667, 0.426], ["Ga", 0.3333, 0.5, 0.426], ["Ga", 0.5, 0.8333, 0.426], ["Ga", 0.5, 0.3333, 0.426], ["Ga", 0.6667, 0.6667, 0.426], ["Ga", 0.8333, 1.0, 0.426], ["Ga", 0.6667, 0.1667, 0.426], ["Ga", 0.8333, 0.5, 0.426], ["Ga", 0.0, 0.8333, 0.426], ["Ga", 1.0, 0.3333, 0.426], ["N", 0.0, 0.5, 0.4126], ["N", 0.1667, 0.8333, 0.4126], ["N", 0.0, 0.0, 0.4126], ["N", 0.1667, 0.3333, 0.4126], ["N", 0.3333, 0.6667, 0.4126], ["N", 0.3333, 0.1667, 0.4126], ["N", 0.5, 0.5, 0.4126], ["N", 0.6667, 0.8333, 0.4126], ["N", 0.5, 0.0, 0.4126], ["N", 0.6667, 0.3333, 0.4126], ["N", 0.8333, 0.6667, 0.4126], ["N", 0.8333, 0.1667, 0.4126], ["Ga", 0.0, 0.5, 0.3714], ["Ga", 0.1667, 0.8333, 0.3714], ["Ga", 0.0, 0.0, 0.3714], ["Ga", 0.1667, 0.3333, 0.3714], ["Ga", 0.3333, 0.6667, 0.3714], ["Ga", 0.3333, 0.1667, 0.3714], ["Ga", 0.5, 0.5, 0.3714], ["Ga", 0.6667, 0.8333, 0.3714], ["Ga", 0.5, 0.0, 0.3714], ["Ga", 0.6667, 0.3333, 0.3714], ["Ga", 0.8333, 0.6667, 0.3714], ["Ga", 0.8333, 0.1667, 0.3714], ["N", 0.1667, 0.6667, 0.358], ["N", 0.3333, 1.0, 0.358], ["N", 0.1667, 0.1667, 0.358], ["N", 0.3333, 0.5, 0.358], ["N", 0.5, 0.8333, 0.358], ["N", 0.5, 0.3333, 0.358], ["N", 0.6667, 0.6667, 0.358], ["N", 0.8333, 1.0, 0.358], ["N", 0.6667, 0.1667, 0.358], ["N", 0.8333, 0.5, 0.358], ["N", 0.0, 0.8333, 0.358], ["N", 1.0, 0.3333, 0.358], ["H", 0.3333, 1.0, 0.3365], ["H", 0.1667, 0.1667, 0.3365], ["H", 0.3333, 0.5, 0.3365], ["H", 0.5, 0.8333, 0.3365], ["H", 0.6667, 0.6667, 0.3365], ["H", 0.6667, 0.1667, 0.3365], ["H", 0.8333, 0.5, 0.3365], ["H", 0.0, 0.8333, 0.3365], ["H", 1.0, 0.3333, 0.3365], ["Ga", 0.0042, 0.5045, 0.0008], ["Ga", 0.1766, 0.8379, 0.997], ["Ga", 0.002, 0.9995, 0.9982], ["Ga", 0.1679, 0.3297, 0.0011], ["Ga", 0.3303, 0.6655, 0.0004], ["Ga", 0.3365, 0.1628, 0.0012], ["Ga", 0.4999, 0.5002, 0.0001], ["Ga", 0.6653, 0.8277, 0.0017], ["Ga", 0.5085, 0.0028, 0.001], ["Ga", 0.6672, 0.3323, 0.0018], ["Ga", 0.8355, 0.6682, 0.0009], ["Ga", 0.8346, 0.1683, 0.0008], ["N", 0.1679, 0.6689, 0.014], ["N", 0.3389, 0.0001, 0.0144], ["N", 0.1679, 0.1624, 0.0132], ["N", 0.3342, 0.5001, 0.0138], ["N", 0.4998, 0.83, 0.0131], ["N", 0.5008, 0.3343, 0.0137], ["N", 0.6672, 0.6637, 0.0142], ["N", 0.8336, 0.9982, 0.0132], ["N", 0.6722, 0.1708, 0.0149], ["N", 0.8348, 0.5004, 0.0137], ["N", 0.0049, 0.8346, 0.0117], ["N", 0.0025, 0.3353, 0.0129], ["Ga", 0.1671, 0.6678, 0.0546], ["Ga", 0.3334, 0.9993, 0.0547], ["Ga", 0.1666, 0.1655, 0.0545], ["Ga", 0.3337, 0.5004, 0.0547], ["Ga", 0.4995, 0.8327, 0.0547], ["Ga", 0.4998, 0.3334, 0.0549], ["Ga", 0.6667, 0.666, 0.0551], ["Ga", 0.834, 0.9998, 0.0545], ["Ga", 0.6672, 0.167, 0.0554], ["Ga", 0.8337, 0.5001, 0.0549], ["Ga", 0.0019, 0.8342, 0.0537], ["Ga", 0.0004, 0.3339, 0.0546], ["N", 0.0, 0.5, 0.0681], ["N", 0.1667, 0.8333, 0.0681], ["N", 0.0, 0.0, 0.0681], ["N", 0.1667, 0.3333, 0.0681], ["N", 0.3333, 0.6667, 0.0681], ["N", 0.3333, 0.1667, 0.0681], ["N", 0.5, 0.5, 0.0681], ["N", 0.6667, 0.8333, 0.0681], ["N", 0.5, 0.0, 0.0681], ["N", 0.6667, 0.3333, 0.0681], ["N", 0.8333, 0.6667, 0.0681], ["N", 0.8333, 0.1667, 0.0681], ["Ga", 0.0, 0.5, 0.1092], ["Ga", 0.1667, 0.8333, 0.1092], ["Ga", 0.0, 0.0, 0.1092], ["Ga", 0.1667, 0.3333, 0.1092], ["Ga", 0.3333, 0.6667, 0.1092], ["Ga", 0.3333, 0.1667, 0.1092], ["Ga", 0.5, 0.5, 0.1092], ["Ga", 0.6667, 0.8333, 0.1092], ["Ga", 0.5, 0.0, 0.1092], ["Ga", 0.6667, 0.3333, 0.1092], ["Ga", 0.8333, 0.6667, 0.1092], ["Ga", 0.8333, 0.1667, 0.1092], ["N", 0.1667, 0.6667, 0.1227], ["N", 0.3333, 1.0, 0.1227], ["N", 0.1667, 0.1667, 0.1227], ["N", 0.3333, 0.5, 0.1227], ["N", 0.5, 0.8333, 0.1227], ["N", 0.5, 0.3333, 0.1227], ["N", 0.6667, 0.6667, 0.1227], ["N", 0.8333, 1.0, 0.1227], ["N", 0.6667, 0.1667, 0.1227], ["N", 0.8333, 0.5, 0.1227], ["N", 0.0, 0.8333, 0.1227], ["N", 1.0, 0.3333, 0.1227], ["Ga", 0.1667, 0.6667, 0.1638], ["Ga", 0.3333, 1.0, 0.1638], ["Ga", 0.1667, 0.1667, 0.1638], ["Ga", 0.3333, 0.5, 0.1638], ["Ga", 0.5, 0.8333, 0.1638], ["Ga", 0.5, 0.3333, 0.1638], ["Ga", 0.6667, 0.6667, 0.1638], ["Ga", 0.8333, 1.0, 0.1638], ["Ga", 0.6667, 0.1667, 0.1638], ["Ga", 0.8333, 0.5, 0.1638], ["Ga", 0.0, 0.8333, 0.1638], ["Ga", 1.0, 0.3333, 0.1638], ["N", 0.0, 0.5, 0.1773], ["N", 0.1667, 0.8333, 0.1773], ["N", 0.0, 0.0, 0.1773], ["N", 0.1667, 0.3333, 0.1773], ["N", 0.3333, 0.6667, 0.1773], ["N", 0.3333, 0.1667, 0.1773], ["N", 0.5, 0.5, 0.1773], ["N", 0.6667, 0.8333, 0.1773], ["N", 0.5, 0.0, 0.1773], ["N", 0.6667, 0.3333, 0.1773], ["N", 0.8333, 0.6667, 0.1773], ["N", 0.8333, 0.1667, 0.1773], ["Ga", 0.0, 0.5, 0.2184], ["Ga", 0.1667, 0.8333, 0.2184], ["Ga", 0.0, 0.0, 0.2184], ["Ga", 0.1667, 0.3333, 0.2184], ["Ga", 0.3333, 0.6667, 0.2184], ["Ga", 0.3333, 0.1667, 0.2184], ["Ga", 0.5, 0.5, 0.2184], ["Ga", 0.6667, 0.8333, 0.2184], ["Ga", 0.5, 0.0, 0.2184], ["Ga", 0.6667, 0.3333, 0.2184], ["Ga", 0.8333, 0.6667, 0.2184], ["Ga", 0.8333, 0.1667, 0.2184], ["N", 0.1667, 0.6667, 0.2319], ["N", 0.3333, 1.0, 0.2319], ["N", 0.1667, 0.1667, 0.2319], ["N", 0.3333, 0.5, 0.2319], ["N", 0.5, 0.8333, 0.2319], ["N", 0.5, 0.3333, 0.2319], ["N", 0.6667, 0.6667, 0.2319], ["N", 0.8333, 1.0, 0.2319], ["N", 0.6667, 0.1667, 0.2319], ["N", 0.8333, 0.5, 0.2319], ["N", 0.0, 0.8333, 0.2319], ["N", 1.0, 0.3333, 0.2319], ["H", 0.3333, 1.0, 0.2533], ["H", 0.1667, 0.1667, 0.2533], ["H", 0.3333, 0.5, 0.2533], ["H", 0.5, 0.8333, 0.2533], ["H", 0.6667, 0.6667, 0.2533], ["H", 0.6667, 0.1667, 0.2533], ["H", 0.8333, 0.5, 0.2533], ["H", 0.0, 0.8333, 0.2533], ["H", 1.0, 0.3333, 0.2533], ["La", 0.4579, 0.4912, 0.8802], ["Al", 0.2887, 0.3475, 0.7147], ["O", 0.3934, 0.7387, 0.7185], ["La", 0.8485, 0.4942, 0.6608], ["N", 0.9194, 0.9044, 0.7085], ["O", 0.4586, 0.0448, 0.6944], ["Al", 0.4815, 0.6673, 0.805], ["Al", 0.4723, 0.6472, 0.7368], ["O", 0.5374, 0.2733, 0.8118], ["O", 0.6839, 0.8156, 0.9616], ["O", 0.5026, 0.568, 0.8317], ["O", 0.6488, 0.0549, 0.7292], ["O", 0.7603, 0.6392, 0.7396], ["La", 0.1987, 0.7783, 0.7998], ["Al", 0.0152, 0.1636, 0.7804], ["O", 0.2661, 0.4503, 0.9138], ["Al", 0.0347, 0.8338, 0.7074], ["Al", 0.8349, 0.5088, 0.9487], ["N", 0.094, 0.0735, 0.7606], ["O", 0.4316, 0.7204, 0.8698], ["O", 0.3996, 0.6325, 0.6661], ["Al", 0.4197, 0.1505, 0.8912], ["Al", 0.8062, 0.1964, 0.7141], ["O", 0.1775, 0.8535, 0.6239], ["N", 0.2218, 0.8481, 0.9589], ["O", 0.1594, 0.9497, 0.6757], ["O", 0.6868, 0.5904, 0.7953], ["O", 0.9828, 0.3081, 0.9015], ["O", 0.8271, 0.1493, 0.9622], ["La", 0.6681, 0.0723, 0.7795], ["O", 0.4609, 0.4994, 0.7182], ["N", 0.2053, 0.011, 0.8187], ["La", 0.0223, 0.1797, 0.6595], ["O", 0.5143, 0.3152, 0.676], ["Al", 0.7868, 0.5681, 0.89], ["O", 0.9852, 0.7944, 0.7879], ["Al", 0.3325, 0.4617, 0.6502], ["O", 0.2577, 0.7756, 0.6731], ["N", 0.9736, 0.1947, 0.7066], ["O", 0.6492, 0.3239, 0.6278], ["Al", 0.832, 0.6632, 0.7742], ["N", 0.8945, 0.3699, 0.7335], ["Al", 0.5, 0.3331, 0.9487], ["O", 0.0361, 0.5621, 0.6292], ["Al", 0.7557, 0.7474, 0.7107], ["O", 0.7545, 0.0132, 0.8519], ["O", 0.2617, 0.3396, 0.6784], ["La", 0.8482, 0.8709, 0.8849], ["Al", 0.0527, 0.3833, 0.7174], ["O", 0.3744, 0.164, 0.9624], ["La", 0.5159, 0.3873, 0.7693], ["N", 0.7367, 0.2331, 0.6802], ["N", 0.1533, 0.6499, 0.9069], ["O", 0.8696, 0.0977, 0.7571], ["Al", 0.6641, 0.6564, 0.9448], ["O", 0.6199, 0.8487, 0.8035], ["La", 0.9913, 0.2347, 0.8432], ["Al", 0.9318, 0.4142, 0.7724], ["Al", 0.3225, 0.489, 0.9492], ["Al", 0.8359, 0.5095, 0.7301], ["O", 0.4487, 0.9819, 0.8118], ["O", 0.5347, 0.9821, 0.6292], ["Al", 0.1925, 0.7166, 0.6384], ["O", 0.6715, 0.3547, 0.9613], ["N", 0.1952, 0.9004, 0.7286], ["Al", 0.1718, 0.6766, 0.9447], ["Al", 0.2482, 0.0706, 0.7456], ["O", 0.2943, 0.6254, 0.9612], ["Al", 0.6572, 0.6408, 0.6437], ["Al", 0.2827, 0.6473, 0.6899], ["Al", 0.5786, 0.2205, 0.696], ["O", 0.999, 0.5391, 0.9616], ["N", 0.9449, 0.0434, 0.8105], ["O", 0.5379, 0.0293, 0.9635], ["Al", 0.4912, 0.3111, 0.6395], ["N", 0.6813, 0.4864, 0.8582], ["Al", 0.1308, 0.4806, 0.8974], ["O", 0.0422, 0.0176, 0.6284], ["Al", 0.3821, 0.0056, 0.9487], ["Al", 0.7755, 0.9162, 0.8237], ["Al", 0.3882, 0.1036, 0.8066], ["Al", 0.2105, 0.0787, 0.8552], ["Al", 0.6775, 0.6014, 0.8317], ["O", 0.8074, 0.4552, 0.9139], ["N", 0.4883, 0.4751, 0.6311], ["O", 0.8255, 0.1483, 0.6312], ["O", 0.1106, 0.5424, 0.7762], ["Al", 0.5618, 0.3051, 0.8488], ["O", 0.5842, 0.182, 0.8706], ["O", 0.2377, 0.9701, 0.8813], ["O", 0.1364, 0.3246, 0.7952], ["N", 0.6917, 0.623, 0.6804], ["Al", 0.4986, 0.8052, 0.6449], ["O", 0.3368, 0.1545, 0.6284], ["O", 0.1688, 0.4649, 0.8611], ["Al", 0.0558, 0.9734, 0.7961], ["O", 0.1822, 0.3689, 0.6285], ["O", 0.1907, 0.7386, 0.8493], ["La", 0.0869, 0.1929, 0.9221], ["O", 0.3373, 0.7158, 0.6235], ["O", 0.3913, 0.1248, 0.7697], ["O", 0.1998, 0.4091, 0.7373], ["O", 0.6493, 0.381, 0.72], ["O", 0.6329, 0.7923, 0.7253], ["O", 0.0711, 0.1009, 0.8708], ["O", 0.3371, 0.2342, 0.7279], ["O", 0.4595, 0.0501, 0.9149], ["Al", 0.1336, 0.7729, 0.8829], ["O", 0.8044, 0.6434, 0.6278], ["La", 0.5154, 0.9442, 0.857], ["Al", 0.2761, 0.6375, 0.8505], ["O", 0.9536, 0.726, 0.8839], ["O", 0.6278, 0.7751, 0.628], ["Al", 0.2278, 0.4765, 0.7747], ["O", 0.6073, 0.9218, 0.6735], ["N", 0.3782, 0.2396, 0.8614], ["O", 0.9436, 0.6389, 0.7035], ["O", 0.8059, 0.6429, 0.9614], ["O", 0.7819, 0.779, 0.8402], ["N", 0.4947, 0.4987, 0.9588], ["Al", 0.5749, 0.4655, 0.6981], ["Al", 0.6745, 0.0915, 0.6534], ["Al", 0.9624, 0.0518, 0.7311], ["N", 0.6852, 0.6501, 0.9071], ["O", 0.9797, 0.0116, 0.9595], ["La", 0.721, 0.1949, 0.9214], ["O", 0.8154, 0.0215, 0.9157], ["N", 0.422, 0.5715, 0.7715], ["O", 0.1878, 0.3302, 0.9628], ["Al", 0.8124, 0.9878, 0.9516], ["O", 0.3253, 0.6645, 0.8147], ["O", 0.1218, 0.4992, 0.6895], ["Al", 0.2854, 0.9267, 0.6953], ["Al", 0.5649, 0.8982, 0.7097], ["Al", 0.1805, 0.9969, 0.6406], ["O", 0.4665, 0.3019, 0.9134], ["O", 0.8504, 0.5162, 0.7686], ["O", 0.8536, 0.2744, 0.7964]]}, "structure_after_r2scan": {"lattice_angstrom": [[9.567, 5.524, 0.0], [-9.567, 5.524, 0.0], [0.0, 0.0, 47.568]], "sites_fractional": [["Ga", 0.0044, 0.5055, 0.5907], ["Ga", 0.1669, 0.8357, 0.5852], ["Ga", 0.0023, 0.0006, 0.5902], ["Ga", 0.1693, 0.3391, 0.5904], ["Ga", 0.336, 0.6717, 0.5861], ["Ga", 0.3329, 0.1651, 0.588], ["Ga", 0.4967, 0.4972, 0.5909], ["Ga", 0.6646, 0.8262, 0.5898], ["Ga", 0.5044, 0.9985, 0.591], ["Ga", 0.6672, 0.3324, 0.5895], ["Ga", 0.8314, 0.6635, 0.5901], ["Ga", 0.8307, 0.1635, 0.5923], ["N", 0.1661, 0.6673, 0.5746], ["N", 0.3395, 0.0017, 0.5757], ["N", 0.1676, 0.1701, 0.5764], ["N", 0.3348, 0.5028, 0.5759], ["N", 0.5058, 0.8364, 0.5751], ["N", 0.4993, 0.3324, 0.5761], ["N", 0.6644, 0.6615, 0.576], ["N", 0.8329, 0.9974, 0.5781], ["N", 0.6682, 0.1659, 0.5769], ["N", 0.8356, 0.4987, 0.5768], ["N", 0.9966, 0.8323, 0.5758], ["N", 0.9978, 0.3333, 0.5782], ["Ga", 0.1659, 0.6657, 0.5342], ["Ga", 0.3358, 0.0012, 0.5348], ["Ga", 0.1667, 0.1675, 0.5353], ["Ga", 0.334, 0.4998, 0.5351], ["Ga", 0.5017, 0.8347, 0.5347], ["Ga", 0.5003, 0.3339, 0.5352], ["Ga", 0.6661, 0.6658, 0.5354], ["Ga", 0.8331, 0.9998, 0.5361], ["Ga", 0.6671, 0.1664, 0.5358], ["Ga", 0.8339, 0.5, 0.5357], ["Ga", 0.9981, 0.833, 0.5349], ["Ga", 0.9992, 0.3332, 0.5363], ["N", 0.0, 0.5, 0.5218], ["N", 0.1667, 0.8333, 0.5218], ["N", 0.0, 0.0, 0.5218], ["N", 0.1667, 0.3333, 0.5218], ["N", 0.3333, 0.6667, 0.5218], ["N", 0.3333, 0.1667, 0.5218], ["N", 0.5, 0.5, 0.5218], ["N", 0.6667, 0.8333, 0.5218], ["N", 0.5, 0.0, 0.5218], ["N", 0.6667, 0.3333, 0.5218], ["N", 0.8333, 0.6667, 0.5218], ["N", 0.8333, 0.1667, 0.5218], ["Ga", 0.0, 0.5, 0.4806], ["Ga", 0.1667, 0.8333, 0.4806], ["Ga", 0.0, 0.0, 0.4806], ["Ga", 0.1667, 0.3333, 0.4806], ["Ga", 0.3333, 0.6667, 0.4806], ["Ga", 0.3333, 0.1667, 0.4806], ["Ga", 0.5, 0.5, 0.4806], ["Ga", 0.6667, 0.8333, 0.4806], ["Ga", 0.5, 0.0, 0.4806], ["Ga", 0.6667, 0.3333, 0.4806], ["Ga", 0.8333, 0.6667, 0.4806], ["Ga", 0.8333, 0.1667, 0.4806], ["N", 0.1667, 0.6667, 0.4672], ["N", 0.3333, 1.0, 0.4672], ["N", 0.1667, 0.1667, 0.4672], ["N", 0.3333, 0.5, 0.4672], ["N", 0.5, 0.8333, 0.4672], ["N", 0.5, 0.3333, 0.4672], ["N", 0.6667, 0.6667, 0.4672], ["N", 0.8333, 1.0, 0.4672], ["N", 0.6667, 0.1667, 0.4672], ["N", 0.8333, 0.5, 0.4672], ["N", 0.0, 0.8333, 0.4672], ["N", 1.0, 0.3333, 0.4672], ["Ga", 0.1667, 0.6667, 0.426], ["Ga", 0.3333, 1.0, 0.426], ["Ga", 0.1667, 0.1667, 0.426], ["Ga", 0.3333, 0.5, 0.426], ["Ga", 0.5, 0.8333, 0.426], ["Ga", 0.5, 0.3333, 0.426], ["Ga", 0.6667, 0.6667, 0.426], ["Ga", 0.8333, 1.0, 0.426], ["Ga", 0.6667, 0.1667, 0.426], ["Ga", 0.8333, 0.5, 0.426], ["Ga", 0.0, 0.8333, 0.426], ["Ga", 1.0, 0.3333, 0.426], ["N", 0.0, 0.5, 0.4126], ["N", 0.1667, 0.8333, 0.4126], ["N", 0.0, 0.0, 0.4126], ["N", 0.1667, 0.3333, 0.4126], ["N", 0.3333, 0.6667, 0.4126], ["N", 0.3333, 0.1667, 0.4126], ["N", 0.5, 0.5, 0.4126], ["N", 0.6667, 0.8333, 0.4126], ["N", 0.5, 0.0, 0.4126], ["N", 0.6667, 0.3333, 0.4126], ["N", 0.8333, 0.6667, 0.4126], ["N", 0.8333, 0.1667, 0.4126], ["Ga", 0.0, 0.5, 0.3714], ["Ga", 0.1667, 0.8333, 0.3714], ["Ga", 0.0, 0.0, 0.3714], ["Ga", 0.1667, 0.3333, 0.3714], ["Ga", 0.3333, 0.6667, 0.3714], ["Ga", 0.3333, 0.1667, 0.3714], ["Ga", 0.5, 0.5, 0.3714], ["Ga", 0.6667, 0.8333, 0.3714], ["Ga", 0.5, 0.0, 0.3714], ["Ga", 0.6667, 0.3333, 0.3714], ["Ga", 0.8333, 0.6667, 0.3714], ["Ga", 0.8333, 0.1667, 0.3714], ["N", 0.1667, 0.6667, 0.358], ["N", 0.3333, 1.0, 0.358], ["N", 0.1667, 0.1667, 0.358], ["N", 0.3333, 0.5, 0.358], ["N", 0.5, 0.8333, 0.358], ["N", 0.5, 0.3333, 0.358], ["N", 0.6667, 0.6667, 0.358], ["N", 0.8333, 1.0, 0.358], ["N", 0.6667, 0.1667, 0.358], ["N", 0.8333, 0.5, 0.358], ["N", 0.0, 0.8333, 0.358], ["N", 1.0, 0.3333, 0.358], ["H", 0.3333, 1.0, 0.3365], ["H", 0.1667, 0.1667, 0.3365], ["H", 0.3333, 0.5, 0.3365], ["H", 0.5, 0.8333, 0.3365], ["H", 0.6667, 0.6667, 0.3365], ["H", 0.6667, 0.1667, 0.3365], ["H", 0.8333, 0.5, 0.3365], ["H", 0.0, 0.8333, 0.3365], ["H", 1.0, 0.3333, 0.3365], ["Ga", 0.0022, 0.5047, 0.0006], ["Ga", 0.1748, 0.8383, 0.9969], ["Ga", 0.0, 0.9999, 0.9979], ["Ga", 0.1663, 0.3297, 0.0009], ["Ga", 0.3284, 0.6655, 0.0002], ["Ga", 0.3349, 0.1629, 0.0012], ["Ga", 0.4982, 0.5006, 0.9998], ["Ga", 0.6639, 0.828, 0.0015], ["Ga", 0.5063, 0.0024, 0.0009], ["Ga", 0.6655, 0.3324, 0.0014], ["Ga", 0.8337, 0.6681, 0.0006], ["Ga", 0.8325, 0.1682, 0.0005], ["N", 0.1662, 0.6689, 0.014], ["N", 0.3373, 0.0002, 0.0145], ["N", 0.1664, 0.1625, 0.0132], ["N", 0.3326, 0.5002, 0.0138], ["N", 0.4983, 0.8297, 0.0131], ["N", 0.4996, 0.3348, 0.0136], ["N", 0.6659, 0.664, 0.0142], ["N", 0.8319, 0.9986, 0.0133], ["N", 0.6704, 0.171, 0.0147], ["N", 0.8331, 0.5004, 0.0136], ["N", 0.0029, 0.8348, 0.0117], ["N", 0.0008, 0.3354, 0.0128], ["Ga", 0.1669, 0.6678, 0.0544], ["Ga", 0.3333, 0.9994, 0.0546], ["Ga", 0.1664, 0.1654, 0.0543], ["Ga", 0.3336, 0.5005, 0.0546], ["Ga", 0.4994, 0.8326, 0.0545], ["Ga", 0.4998, 0.3336, 0.0546], ["Ga", 0.6665, 0.666, 0.0549], ["Ga", 0.8338, 0.9999, 0.0543], ["Ga", 0.6672, 0.1672, 0.0551], ["Ga", 0.8335, 0.5002, 0.0547], ["Ga", 0.0016, 0.8342, 0.0534], ["Ga", 0.0001, 0.3339, 0.0543], ["N", 0.0, 0.5, 0.0681], ["N", 0.1667, 0.8333, 0.0681], ["N", 0.0, 0.0, 0.0681], ["N", 0.1667, 0.3333, 0.0681], ["N", 0.3333, 0.6667, 0.0681], ["N", 0.3333, 0.1667, 0.0681], ["N", 0.5, 0.5, 0.0681], ["N", 0.6667, 0.8333, 0.0681], ["N", 0.5, 0.0, 0.0681], ["N", 0.6667, 0.3333, 0.0681], ["N", 0.8333, 0.6667, 0.0681], ["N", 0.8333, 0.1667, 0.0681], ["Ga", 0.0, 0.5, 0.1092], ["Ga", 0.1667, 0.8333, 0.1092], ["Ga", 0.0, 0.0, 0.1092], ["Ga", 0.1667, 0.3333, 0.1092], ["Ga", 0.3333, 0.6667, 0.1092], ["Ga", 0.3333, 0.1667, 0.1092], ["Ga", 0.5, 0.5, 0.1092], ["Ga", 0.6667, 0.8333, 0.1092], ["Ga", 0.5, 0.0, 0.1092], ["Ga", 0.6667, 0.3333, 0.1092], ["Ga", 0.8333, 0.6667, 0.1092], ["Ga", 0.8333, 0.1667, 0.1092], ["N", 0.1667, 0.6667, 0.1227], ["N", 0.3333, 1.0, 0.1227], ["N", 0.1667, 0.1667, 0.1227], ["N", 0.3333, 0.5, 0.1227], ["N", 0.5, 0.8333, 0.1227], ["N", 0.5, 0.3333, 0.1227], ["N", 0.6667, 0.6667, 0.1227], ["N", 0.8333, 1.0, 0.1227], ["N", 0.6667, 0.1667, 0.1227], ["N", 0.8333, 0.5, 0.1227], ["N", 0.0, 0.8333, 0.1227], ["N", 1.0, 0.3333, 0.1227], ["Ga", 0.1667, 0.6667, 0.1638], ["Ga", 0.3333, 1.0, 0.1638], ["Ga", 0.1667, 0.1667, 0.1638], ["Ga", 0.3333, 0.5, 0.1638], ["Ga", 0.5, 0.8333, 0.1638], ["Ga", 0.5, 0.3333, 0.1638], ["Ga", 0.6667, 0.6667, 0.1638], ["Ga", 0.8333, 1.0, 0.1638], ["Ga", 0.6667, 0.1667, 0.1638], ["Ga", 0.8333, 0.5, 0.1638], ["Ga", 0.0, 0.8333, 0.1638], ["Ga", 1.0, 0.3333, 0.1638], ["N", 0.0, 0.5, 0.1773], ["N", 0.1667, 0.8333, 0.1773], ["N", 0.0, 0.0, 0.1773], ["N", 0.1667, 0.3333, 0.1773], ["N", 0.3333, 0.6667, 0.1773], ["N", 0.3333, 0.1667, 0.1773], ["N", 0.5, 0.5, 0.1773], ["N", 0.6667, 0.8333, 0.1773], ["N", 0.5, 0.0, 0.1773], ["N", 0.6667, 0.3333, 0.1773], ["N", 0.8333, 0.6667, 0.1773], ["N", 0.8333, 0.1667, 0.1773], ["Ga", 0.0, 0.5, 0.2184], ["Ga", 0.1667, 0.8333, 0.2184], ["Ga", 0.0, 0.0, 0.2184], ["Ga", 0.1667, 0.3333, 0.2184], ["Ga", 0.3333, 0.6667, 0.2184], ["Ga", 0.3333, 0.1667, 0.2184], ["Ga", 0.5, 0.5, 0.2184], ["Ga", 0.6667, 0.8333, 0.2184], ["Ga", 0.5, 0.0, 0.2184], ["Ga", 0.6667, 0.3333, 0.2184], ["Ga", 0.8333, 0.6667, 0.2184], ["Ga", 0.8333, 0.1667, 0.2184], ["N", 0.1667, 0.6667, 0.2319], ["N", 0.3333, 1.0, 0.2319], ["N", 0.1667, 0.1667, 0.2319], ["N", 0.3333, 0.5, 0.2319], ["N", 0.5, 0.8333, 0.2319], ["N", 0.5, 0.3333, 0.2319], ["N", 0.6667, 0.6667, 0.2319], ["N", 0.8333, 1.0, 0.2319], ["N", 0.6667, 0.1667, 0.2319], ["N", 0.8333, 0.5, 0.2319], ["N", 0.0, 0.8333, 0.2319], ["N", 1.0, 0.3333, 0.2319], ["H", 0.3333, 1.0, 0.2533], ["H", 0.1667, 0.1667, 0.2533], ["H", 0.3333, 0.5, 0.2533], ["H", 0.5, 0.8333, 0.2533], ["H", 0.6667, 0.6667, 0.2533], ["H", 0.6667, 0.1667, 0.2533], ["H", 0.8333, 0.5, 0.2533], ["H", 0.0, 0.8333, 0.2533], ["H", 1.0, 0.3333, 0.2533], ["La", 0.4526, 0.4892, 0.8797], ["Al", 0.2855, 0.3467, 0.7148], ["O", 0.39, 0.7379, 0.7187], ["La", 0.848, 0.4946, 0.6622], ["N", 0.917, 0.9044, 0.7083], ["O", 0.4546, 0.0448, 0.6935], ["Al", 0.4774, 0.6685, 0.805], ["Al", 0.4695, 0.6466, 0.737], ["O", 0.534, 0.2731, 0.8115], ["O", 0.6815, 0.816, 0.9616], ["O", 0.4987, 0.5691, 0.8316], ["O", 0.6435, 0.0541, 0.7292], ["O", 0.7582, 0.6384, 0.7396], ["La", 0.1929, 0.778, 0.8001], ["Al", 0.0106, 0.1624, 0.7801], ["O", 0.2612, 0.4507, 0.9137], ["Al", 0.0319, 0.8332, 0.7079], ["Al", 0.8324, 0.5097, 0.9481], ["N", 0.0892, 0.0717, 0.7605], ["O", 0.4275, 0.7216, 0.87], ["O", 0.3955, 0.6318, 0.6662], ["Al", 0.4167, 0.1518, 0.8909], ["Al", 0.8024, 0.1955, 0.7145], ["O", 0.1766, 0.8528, 0.6241], ["N", 0.2186, 0.8486, 0.959], ["O", 0.1549, 0.9467, 0.6757], ["O", 0.6812, 0.5877, 0.7951], ["O", 0.9786, 0.31, 0.9021], ["O", 0.8233, 0.1488, 0.962], ["La", 0.6653, 0.073, 0.7799], ["O", 0.4579, 0.498, 0.7188], ["N", 0.2017, 0.0121, 0.8185], ["La", 0.0187, 0.1766, 0.6605], ["O", 0.5119, 0.3154, 0.6763], ["Al", 0.782, 0.5679, 0.8897], ["O", 0.9797, 0.7931, 0.7883], ["Al", 0.3295, 0.4612, 0.6504], ["O", 0.256, 0.7752, 0.6733], ["N", 0.9702, 0.1944, 0.7064], ["O", 0.6461, 0.3225, 0.6279], ["Al", 0.8275, 0.6613, 0.7744], ["N", 0.8913, 0.3693, 0.7336], ["Al", 0.4974, 0.333, 0.9484], ["O", 0.034, 0.5618, 0.6292], ["Al", 0.7534, 0.7473, 0.7109], ["O", 0.7507, 0.0154, 0.8511], ["O", 0.2591, 0.3401, 0.6785], ["La", 0.8462, 0.8715, 0.884], ["Al", 0.0487, 0.3832, 0.7171], ["O", 0.3735, 0.1646, 0.9626], ["La", 0.5094, 0.3857, 0.7695], ["N", 0.7339, 0.2334, 0.6805], ["N", 0.1505, 0.6514, 0.9069], ["O", 0.866, 0.0984, 0.7566], ["Al", 0.6616, 0.6572, 0.9444], ["O", 0.6169, 0.849, 0.8031], ["La", 0.9869, 0.2349, 0.8422], ["Al", 0.9295, 0.4144, 0.7725], ["Al", 0.3191, 0.4885, 0.9489], ["Al", 0.8327, 0.5088, 0.7305], ["O", 0.4441, 0.9815, 0.8109], ["O", 0.5331, 0.9817, 0.6292], ["Al", 0.1907, 0.7156, 0.6388], ["O", 0.6695, 0.3555, 0.9612], ["N", 0.1926, 0.8993, 0.7288], ["Al", 0.1691, 0.6777, 0.9445], ["Al", 0.2439, 0.069, 0.7455], ["O", 0.2905, 0.6244, 0.9613], ["Al", 0.6549, 0.6398, 0.6442], ["Al", 0.2785, 0.6459, 0.6903], ["Al", 0.575, 0.2198, 0.6963], ["O", 0.9957, 0.5397, 0.9616], ["N", 0.9414, 0.0437, 0.8104], ["O", 0.5331, 0.0258, 0.9635], ["Al", 0.4892, 0.3105, 0.64], ["N", 0.6782, 0.4861, 0.8579], ["Al", 0.1265, 0.4819, 0.8973], ["O", 0.0405, 0.0155, 0.6283], ["Al", 0.3793, 0.0055, 0.9485], ["Al", 0.7715, 0.9168, 0.8234], ["Al", 0.3842, 0.1037, 0.8062], ["Al", 0.2077, 0.0796, 0.8551], ["Al", 0.6727, 0.6007, 0.8315], ["O", 0.8022, 0.454, 0.9135], ["N", 0.4861, 0.4744, 0.6313], ["O", 0.8227, 0.1482, 0.6314], ["O", 0.1077, 0.5442, 0.776], ["Al", 0.5591, 0.3049, 0.8484], ["O", 0.5823, 0.1829, 0.8705], ["O", 0.2334, 0.9705, 0.8815], ["O", 0.1319, 0.324, 0.7947], ["N", 0.6881, 0.6222, 0.6807], ["Al", 0.496, 0.8047, 0.6453], ["O", 0.3347, 0.1539, 0.6286], ["O", 0.1643, 0.4657, 0.8611], ["Al", 0.0518, 0.9731, 0.7959], ["O", 0.1804, 0.3681, 0.6285], ["O", 0.1866, 0.739, 0.8494], ["La", 0.0823, 0.1933, 0.9212], ["O", 0.3357, 0.7162, 0.6235], ["O", 0.3873, 0.126, 0.7695], ["O", 0.1959, 0.4094, 0.7369], ["O", 0.647, 0.3799, 0.7202], ["O", 0.63, 0.7914, 0.7255], ["O", 0.0693, 0.1036, 0.8712], ["O", 0.3318, 0.231, 0.7273], ["O", 0.458, 0.0537, 0.915], ["Al", 0.1295, 0.7731, 0.8829], ["O", 0.8014, 0.6422, 0.628], ["La", 0.5102, 0.9434, 0.8565], ["Al", 0.2725, 0.6385, 0.8506], ["O", 0.9495, 0.7249, 0.8835], ["O", 0.6249, 0.7739, 0.6282], ["Al", 0.2234, 0.4766, 0.7744], ["O", 0.6044, 0.9212, 0.6736], ["N", 0.3759, 0.2397, 0.8611], ["O", 0.9416, 0.6381, 0.7039], ["O", 0.8025, 0.6425, 0.9614], ["O", 0.7763, 0.7787, 0.8399], ["N", 0.4922, 0.4992, 0.9587], ["Al", 0.5721, 0.4647, 0.6987], ["Al", 0.6714, 0.0915, 0.6538], ["Al", 0.9591, 0.051, 0.7311], ["N", 0.6825, 0.6496, 0.9068], ["O", 0.9763, 0.012, 0.9595], ["La", 0.7192, 0.1958, 0.9202], ["O", 0.8123, 0.0214, 0.9154], ["N", 0.4171, 0.5721, 0.7717], ["O", 0.1862, 0.3297, 0.9628], ["Al", 0.8092, 0.988, 0.9511], ["O", 0.3223, 0.6668, 0.8149], ["O", 0.1164, 0.499, 0.6891], ["Al", 0.2822, 0.9262, 0.6955], ["Al", 0.5622, 0.8968, 0.7099], ["Al", 0.1785, 0.9956, 0.6409], ["O", 0.4605, 0.302, 0.9134], ["O", 0.8465, 0.5147, 0.7689], ["O", 0.8518, 0.2757, 0.7969]]}, "definitions": "The barrier for holes is the channel's valence edge less the insulator's, and that for electrons is the insulator's conduction edge less the channel's. By our own rule, the glass's valence edge passes over one filled level for every 20 anions, which in oxides usually puts it 0.2 to 0.7 eV under the highest, and with nitrogen can put it further. Its conduction edge passes over up to as many empty levels that are spread over fewer than ten atoms.", "run_times": ["r²SCAN and HSE06 on the channel's crystal (4 atoms): 11 s on 16 vCPUs (Intel Xeon).", "melt, quench and vibrations of the glass with PET-MAD, 6 runs (118 atoms): 2,097 to 2,229 s each on 4 vCPUs (AMD EPYC).", "r²SCAN relaxation of the glass in the DFT code, 6 runs (118 atoms): 132 to 334 s each on 16 vCPUs (Intel Xeon).", "levels of the glass in the DFT code, once with HSE06 and twice with dielectric-dependent PBE0, 6 runs (118 atoms): 230 to 458 s each on 16 vCPUs (AMD EPYC, Intel Xeon).", "melt and quench of the insulator on the channel with PET-MAD, 10 runs (306 atoms): 1,052 to 4,009 s each on 16 vCPUs (AMD EPYC, Intel Xeon).", "r²SCAN relaxation of the stack in the DFT code, 10 runs (396 atoms): 361 to 1,203 s each on 16 vCPUs (AMD EPYC, Intel Xeon)."]}